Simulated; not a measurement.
{"formula": "YZn3P3", "space_group": "P6_3/mmc", "property": "refractive index and optical absorption", "method": {"name": "r²SCAN by independent particles, moved to HSE06's gap, without excitons, local fields, phonons or spin–orbit coupling", "program": "dft", "known_error": "In our tests on 54 crystals with direct gaps over 1.2 eV, it missed the refractive index measured below the gap by 3% on average, while Abbe numbers were about a quarter too high, and absorption near the edge was often only half the measured."}, "caution": "Some of these results are doubtful; see the notes after them.", "structure": {"cell": {"a": 3.972, "c": 19.798}, "sites": [["Y", "2a", 0, 0, 0], ["Zn", "2c", "1/3", "2/3", 0.25], ["Zn", "4f", "1/3", "2/3", 0.629], ["P", "2d", "1/3", "2/3", 0.75], ["P", "4f", "1/3", "2/3", 0.0848]], "relaxed_in": "r²SCAN", "starting_structure": "a calculated one from the Materials Project"}, "values": {"refractive_index_at_long_wavelengths": 3.29, "electronic_permittivity": 10.8, "refractive_index_at_589_nm": 4.03, "refractive_index_at_589_nm_by_polarisation": {"across c": 4.0, "along c": 4.08}, "birefringence_at_long_wavelengths": 0.057, "birefringence_at_589_nm": 0.084, "abbe_number": null, "onset_of_direct_absorption_at_1_per_μm_eV": 2.07, "onset_above_band_gap_eV": 1.28, "onset_of_direct_absorption_at_10_per_μm_eV": 2.41, "direct_absorption_at_589_nm_per_μm": 1.8, "efficiency_of_an_ideal_solar_cell_0.5_μm_thick_by_direct_absorption_percent": 5.7}, "ground_state": {"method": "r²SCAN", "program": "dft", "energy_above_hull_meV_per_atom": 0, "magnetic_order": "none"}, "notes_on_the_results": {"notes": ["Every transition is moved up by 0.48 eV, which makes the least direct gap 1.97 eV, as in HSE06. The band gap in HSE06 is 0.79 eV, and without phonons nothing is absorbed between the two.", "The transition across r²SCAN's least direct gap, at Γ, is weak: its Kane energy 2|p|²/m is 0.23 eV, as a mean over polarisations (0.35 across c and 0.00 along c). That is summed over the 2 transitions within about 0.03 eV of the lowest. The first transition at that point whose mean Kane energy is 1 eV or more lies 0.14 eV higher.", "Some polarisation reaches 1 per μm at 2.06 eV, and at 2.26 eV all of them do, a spread of 0.19 eV. By axis, it is first reached at 2.06 eV across c and 2.26 eV along c.", "Up to 9 eV, the mean ε₂, smoothed, has peaks of 18 at 3.4 eV and 15 at 5.1 eV.", "Light of 589 nm lies above the direct gap, so the index there is the real part of a complex one, which we haven't tested and which can change fast with the wavelength. The mean index rises by 0.6071 from 656 to 486 nm, for an Abbe number of 5.0, which doesn't count, since the crystal absorbs at or near those wavelengths.", "Sunlight (AM1.5G) offers 54.9 mA/cm² above the band gap of 0.79 eV, of which a film 500 nm thick on a mirror, with no reflection at its front, absorbs 13.1 by direct transitions. With only the radiative loss of a perfect absorber with that gap, a film's efficiency would be 5.7%. With so indirect a gap a real film also absorbs with a phonon's help, as silicon does, and could be far more efficient.", "The onsets share the error of HSE06's gap. In our tests on 27 semiconductors to which it gave under 1 eV, HSE06 missed the measured gap by 0.2 eV on average.", "The remaining notes are on the crystal's structure and ground state.", "In r²SCAN, a gap as narrow as this crystal's is often half the real one, or less."]}, "run_times": {"this_property": ["HSE06 single point with band energies (14 atoms, 98 k-points, bands at 3 k-points): 37 s on 16 vCPUs (AMD EPYC).", "r²SCAN single point with independent-particle optics, 2 runs (14 atoms, 162 k-points): 27 s (1 k-point for the optics, 30 empty bands) and 14 min (63 empty bands) on 4 vCPUs.", "Together these used 69 vCPU-minutes."]}}